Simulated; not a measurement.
{"material": "amorphous SiO₂/largely crystalline HfO₂ with an oxide layer of 50% P and 50% Zr", "family": "dipole layers between amorphous silica and largely crystalline hafnia", "design": {"dopant": "Zr", "codopant": "P", "share": 50}, "added_cations_1e14_per_cm2": {"P": 3.63, "Zr": 3.63}, "method": "Learned potentials made this structure. NEP89 quenched the two films, and PET-MAD relaxed them, and then, with every mass set to 25 u, melted the middle of the stack at 5000 K, held it at 3200 K for 4.5 ps, cooled it to 1400 K in 9 ps and then to 100 K, and relaxed it. r²SCAN at 500 eV (PAW, Γ point, dipole correction) then relaxed it for up to 12 steps, towards 0.12 eV/Å. Atoms tagged 0 stayed where the potentials put them, and those tagged 2 moved as one body. The undoped stacks' and crystalline oxides' values were calculated beforehand in the DFT code, with the same PAW files. A threshold shift is the vacuum step of a blank, which is the same stack with a layer of HfO₂, less this stack's. In trials with P alone, no chain of bonds joined the silica to the hafnia in 3 of 16 cells. The shift of such a cell is that of two separate faces with the oxide between them, and not of a bonded gate stack.", "check_against_measurements": "This method missed its check: for six elements, differences between mean shifts were 0.32 V off, where 0.25 was allowed and predicting no change gives 0.44. That supports a large change's direction, and not its size. The other quantities are unchecked. No measured shift was compared for P. No measured shift was compared for Zr.", "limits": "There is no silicon channel, gate metal or fixed charge, and the layer was put at the interface by hand. The potentials have no explicit long-range electrostatics. PET-MAD's energies favour large dipoles more than r²SCAN's do, so it probably exaggerates differences between layers. The slab's free faces can set its gap. The melt's height is fixed by an assumed volume for each oxide, which the added thickness mostly repeats.", "note": "This is one small glass. Its step scatters from glass to glass by 0.6 to 1.2 V, depending on the layer, so only the mean of many is a prediction. A state's shares are as the DFT code divides it among the atoms, and another division would give other shares.", "zero_of_the_shifts": "The blank only adds HfO₂ to HfO₂, which should shift nothing, yet its vacuum step lies 0.26 ± 0.05 V from that of the stack with no layer, for an unknown cause. So the zero of these shifts is unsure by about that much, and those from the blank were mostly more negative than the measured ones.", "threshold_shift_of_all_cells_V": {"mean": -0.347, "standard_error": 0.082, "cells": 127, "mean_from_the_stack_with_no_layer": -0.082}, "r2SCAN": {"vacuum_step_hafnia_less_silica_eV": -1.807, "slab_gap_eV": 3.988, "highest_filled_state_shares": {"O": 0.95, "Si": 0.0, "Hf": 0.01, "Zr": 0.03, "P": 0.01}, "lowest_empty_state_shares": {"O": 0.39, "Si": 0.0, "Hf": 0.6, "Zr": 0.0, "P": 0.0}, "threshold_shift_V": -0.121, "largest_force_left_eV_per_angstrom": 0.379, "dopants": {"P": {"effective_coordination_number": 3.97, "oxygen_bond_angstrom": 1.539, "share_of_its_oxygens_on_Si": 0.12, "share_of_its_oxygens_on_Hf": 0.5}, "Zr": {"effective_coordination_number": 5.54, "oxygen_bond_angstrom": 2.111, "share_of_its_oxygens_on_Si": 0.16, "share_of_its_oxygens_on_Hf": 0.42}}, "Si_O_Si_bridges": 45, "oxygens_on_one_Si": 6, "O_O_bonds": 0}, "structure_from_the_learned_potentials": {"cell_angstrom": [10.5, 10.5, 30.0], "elements": "O O O O Si O O Si Si Si O O Si O O O O Si Si O O O O O Si Si O Si O O O O O Si Si Si O Si Si Si Si O O O O O O Si O O O O O O O O O O Si Si Si O O Si O O Si O O O Si O O O O O Hf O O Hf O O O O Hf O O O O O O O Hf O Hf O Hf O O Hf O O Hf Hf Hf Hf O Hf Hf O O Hf O O Hf O O O O O O Hf Hf O Hf O O O O O Hf Hf Hf O O Hf O Hf O O Hf O O O O O Zr O O O P O O O O O O P O O P Zr O O Zr O Zr O O P", "tags": "10110100000110001001000101100101011111111000110110010101111011101001000121111222212212211111221112221112111221121212212121112112121222221221122211111111111111111111111111", "positions_angstrom": [[2.974, 7.309, 9.709], [8.428, 9.501, 7.533], [1.178, 2.371, 9.819], [7.921, 0.643, 17.149], [6.46, 1.243, 6.056], [7.882, 7.744, 12.335], [7.334, 5.438, 5.773], [0.918, 10.482, 6.571], [5.293, 10.36, 8.301], [8.407, 6.592, 6.232], [3.147, 2.494, 6.139], [5.593, 7.656, 17.024], [6.817, 8.304, 11.23], [2.041, 4.934, 6.11], [6.105, 4.55, 8.023], [6.341, 0.931, 7.649], [5.018, 10.27, 9.853], [0.314, 2.493, 8.383], [7.405, 8.448, 8.228], [1.756, 9.834, 10.176], [0.814, 1.424, 7.293], [8.409, 8.034, 5.401], [5.873, 8.886, 7.84], [4.553, 5.224, 10.18], [0.693, 5.272, 6.977], [4.912, 10.317, 11.46], [4.99, 1.351, 11.85], [3.574, 0.929, 6.185], [9.287, 2.164, 8.776], [5.455, 2.909, 9.926], [3.861, 0.274, 7.66], [3.587, 9.656, 12.052], [2.281, 0.068, 5.672], [0.43, 9.469, 9.329], [1.85, 6.695, 12.373], [1.104, 4.09, 13.83], [9.18, 6.918, 14.209], [1.377, 6.856, 9.637], [8.962, 1.337, 10.154], [6.126, 3.006, 14.181], [1.999, 9.74, 11.776], [7.872, 6.982, 7.724], [10.147, 10.115, 5.622], [5.003, 0.852, 5.386], [6.245, 9.597, 12.0], [0.16, 7.936, 9.71], [0.218, 3.897, 7.642], [6.151, 2.292, 11.251], [1.439, 0.728, 12.183], [9.927, 5.966, 6.206], [1.153, 6.205, 8.205], [5.533, 7.434, 10.818], [7.592, 0.254, 5.396], [3.465, 6.628, 12.176], [3.555, 4.084, 8.15], [7.41, 1.445, 10.614], [1.515, 5.678, 13.571], [6.459, 3.203, 12.569], [0.848, 2.091, 11.449], [6.264, 4.364, 6.391], [4.125, 6.672, 10.705], [9.68, 10.39, 9.826], [1.172, 6.037, 11.024], [4.898, 4.13, 9.064], [9.731, 1.952, 11.438], [6.743, 2.852, 5.942], [3.355, 4.049, 6.524], [1.252, 3.331, 12.388], [0.94, 9.397, 7.774], [4.732, 4.597, 5.836], [8.635, 9.6, 5.924], [7.592, 8.546, 9.837], [4.597, 9.598, 22.798], [5.624, 4.76, 17.745], [8.42, 9.335, 18.778], [2.565, 1.77, 18.45], [10.009, 4.156, 19.096], [7.366, 0.852, 24.558], [2.068, 9.596, 22.592], [0.826, 2.598, 24.18], [7.366, 7.854, 24.57], [8.978, 6.088, 19.169], [7.366, 4.347, 24.564], [4.923, 4.352, 24.606], [4.532, 1.047, 18.959], [4.923, 7.846, 24.609], [4.602, 2.6, 22.793], [8.479, 7.92, 20.989], [8.406, 0.792, 20.732], [8.419, 4.245, 20.926], [3.224, 4.396, 21.103], [3.384, 9.709, 18.964], [6.071, 2.599, 24.187], [9.845, 9.598, 22.801], [1.619, 2.215, 16.686], [1.014, 6.301, 16.157], [7.273, 2.461, 20.464], [4.924, 0.851, 24.609], [7.317, 6.107, 22.609], [6.07, 9.598, 24.19], [0.876, 4.501, 20.498], [4.01, 5.932, 19.196], [9.602, 0.781, 18.625], [0.821, 6.099, 24.183], [2.132, 2.744, 20.339], [2.068, 9.529, 20.487], [8.078, 4.576, 16.567], [3.483, 7.848, 23.078], [6.066, 6.099, 24.19], [0.269, 2.222, 19.733], [0.161, 0.988, 17.011], [8.73, 7.85, 23.091], [8.564, 2.704, 18.714], [7.316, 9.6, 22.605], [7.448, 6.132, 20.518], [4.6, 6.1, 22.79], [10.178, 4.352, 24.611], [6.202, 2.283, 18.837], [2.119, 7.852, 24.556], [5.801, 0.747, 20.675], [9.846, 6.102, 22.797], [2.221, 6.08, 20.504], [7.024, 9.611, 20.339], [3.046, 0.929, 20.89], [3.486, 4.35, 23.075], [5.826, 9.796, 18.536], [5.106, 1.724, 16.897], [2.073, 2.601, 22.592], [6.122, 7.656, 20.014], [2.12, 4.345, 24.549], [4.526, 8.055, 18.671], [3.488, 0.849, 23.075], [8.734, 4.351, 23.09], [10.179, 0.85, 24.609], [9.849, 2.602, 22.797], [0.825, 9.596, 24.182], [3.364, 7.878, 20.842], [8.736, 0.85, 23.087], [2.119, 0.846, 24.546], [5.966, 4.643, 20.197], [9.898, 7.984, 19.364], [2.07, 6.105, 22.596], [10.177, 7.847, 24.614], [7.322, 2.604, 22.603], [3.084, 0.827, 15.811], [5.405, 10.162, 15.609], [9.635, 5.591, 15.703], [10.068, 4.242, 14.384], [7.777, 9.011, 14.624], [0.307, 9.961, 19.654], [1.451, 7.073, 17.389], [4.011, 3.39, 19.124], [4.868, 1.894, 14.405], [1.441, 8.324, 12.445], [2.881, 7.547, 17.391], [0.41, 3.808, 17.391], [5.768, 4.361, 14.976], [7.87, 7.659, 13.91], [8.041, 7.238, 16.606], [7.315, 2.301, 15.009], [4.587, 0.955, 15.622], [6.466, 5.922, 16.157], [0.869, 7.734, 20.682], [1.227, 6.146, 18.635], [7.108, 9.188, 16.66], [0.418, 8.198, 17.6], [7.208, 2.537, 16.987], [6.66, 6.794, 14.28], [1.888, 3.296, 14.987], [4.877, 4.642, 19.073]]}, "structure_after_r2SCAN": {"cell_angstrom": [10.5, 10.5, 30.0], "elements": "O O O O Si O O Si Si Si O O Si O O O O Si Si O O O O O Si Si O Si O O O O O Si Si Si O Si Si Si Si O O O O O O Si O O O O O O O O O O Si Si Si O O Si O O Si O O O Si O O O O O Hf O O Hf O O O O Hf O O O O O O O Hf O Hf O Hf O O Hf O O Hf Hf Hf Hf O Hf Hf O O Hf O O Hf O O O O O O Hf Hf O Hf O O O O O Hf Hf Hf O O Hf O Hf O O Hf O O O O O Zr O O O P O O O O O O P O O P Zr O O Zr O Zr O O P", "tags": "10110100000110001001000101100101011111111000110110010101111011101001000121111222212212211111221112221112111221121212212121112112121222221221122211111111111111111111111111", "positions_angstrom": [[3.039, 7.306, 9.69], [8.428, 9.501, 7.533], [1.232, 2.35, 9.762], [7.996, 1.002, 16.955], [6.46, 1.243, 6.056], [8.04, 7.786, 12.267], [7.334, 5.438, 5.773], [0.918, 10.482, 6.571], [5.293, 10.36, 8.301], [8.407, 6.592, 6.232], [3.147, 2.494, 6.139], [5.542, 7.996, 16.746], [6.885, 8.29, 11.214], [2.041, 4.934, 6.11], [6.105, 4.55, 8.023], [6.341, 0.931, 7.649], [5.058, 10.287, 9.861], [0.314, 2.493, 8.383], [7.405, 8.448, 8.228], [1.82, 9.856, 10.149], [0.814, 1.424, 7.293], [8.409, 8.034, 5.401], [5.873, 8.886, 7.84], [4.567, 5.19, 10.215], [0.693, 5.272, 6.977], [4.984, 10.326, 11.467], [5.121, 1.348, 11.89], [3.574, 0.929, 6.185], [9.287, 2.164, 8.776], [5.404, 2.839, 9.857], [3.861, 0.274, 7.66], [3.64, 9.688, 12.044], [2.281, 0.068, 5.672], [0.47, 9.487, 9.334], [1.883, 6.756, 12.326], [1.284, 4.102, 13.631], [9.008, 6.812, 14.297], [1.433, 6.876, 9.61], [9.009, 1.354, 10.166], [6.202, 3.311, 13.988], [2.058, 9.772, 11.749], [7.872, 6.982, 7.724], [10.147, 10.115, 5.622], [5.003, 0.852, 5.386], [6.294, 9.563, 11.996], [0.22, 7.956, 9.726], [0.218, 3.897, 7.642], [6.185, 2.328, 11.18], [1.489, 0.749, 12.16], [9.927, 5.966, 6.206], [1.153, 6.205, 8.205], [5.61, 7.393, 10.814], [7.592, 0.254, 5.396], [3.499, 6.655, 12.17], [3.555, 4.084, 8.15], [7.461, 1.476, 10.609], [1.463, 5.739, 13.503], [6.478, 3.405, 12.368], [0.933, 2.093, 11.379], [6.264, 4.364, 6.391], [4.18, 6.666, 10.703], [9.731, 10.407, 9.851], [1.231, 6.056, 10.992], [4.898, 4.13, 9.064], [9.814, 2.005, 11.418], [6.743, 2.852, 5.942], [3.355, 4.049, 6.524], [1.49, 3.352, 12.217], [0.94, 9.397, 7.774], [4.732, 4.597, 5.836], [8.635, 9.6, 5.924], [7.633, 8.568, 9.821], [4.657, 9.971, 22.527], [5.631, 5.14, 17.476], [8.504, 9.706, 18.558], [2.634, 2.086, 18.214], [10.026, 4.518, 18.836], [7.426, 1.225, 24.287], [2.128, 9.97, 22.321], [0.886, 2.972, 23.909], [7.425, 8.228, 24.298], [9.014, 6.425, 18.943], [7.425, 4.72, 24.293], [4.982, 4.726, 24.335], [4.622, 1.377, 18.741], [4.982, 8.22, 24.338], [4.661, 2.974, 22.522], [8.539, 8.284, 20.716], [8.489, 1.148, 20.484], [8.467, 4.597, 20.655], [3.27, 4.795, 20.834], [3.448, 10.085, 18.712], [6.13, 2.972, 23.916], [9.904, 9.971, 22.53], [1.763, 2.39, 16.454], [1.028, 6.699, 15.888], [7.345, 2.802, 20.212], [4.984, 1.224, 24.338], [7.377, 6.48, 22.338], [6.129, 9.971, 23.919], [0.94, 4.876, 20.175], [3.992, 6.31, 18.892], [9.662, 1.113, 18.382], [0.88, 6.472, 23.912], [2.209, 3.127, 20.071], [2.128, 9.905, 20.227], [8.201, 4.881, 16.44], [3.542, 8.222, 22.807], [6.125, 6.473, 23.919], [0.346, 2.613, 19.45], [0.224, 1.302, 16.76], [8.79, 8.224, 22.82], [8.628, 3.026, 18.483], [7.375, 9.973, 22.334], [7.484, 6.506, 20.254], [4.659, 6.474, 22.519], [10.238, 4.726, 24.34], [6.238, 2.697, 18.611], [2.179, 8.225, 24.285], [5.894, 1.1, 20.426], [9.906, 6.476, 22.526], [2.238, 6.472, 20.226], [7.106, 9.937, 20.074], [3.125, 1.304, 20.633], [3.545, 4.723, 22.804], [5.897, 10.138, 18.289], [5.168, 1.986, 16.694], [2.132, 2.974, 22.321], [6.172, 8.011, 19.739], [2.179, 4.719, 24.278], [4.549, 8.408, 18.379], [3.547, 1.222, 22.804], [8.793, 4.724, 22.819], [10.239, 1.224, 24.338], [9.908, 2.976, 22.526], [0.884, 9.97, 23.911], [3.407, 8.244, 20.577], [8.796, 1.223, 22.816], [2.179, 1.22, 24.275], [5.972, 5.066, 19.92], [9.985, 8.3, 19.068], [2.129, 6.478, 22.325], [10.236, 8.22, 24.342], [7.381, 2.978, 22.332], [3.168, 1.042, 15.603], [5.508, 10.49, 15.285], [9.955, 5.4, 15.507], [10.238, 4.026, 14.176], [8.088, 9.22, 14.462], [0.384, 10.311, 19.397], [1.412, 7.528, 17.09], [4.025, 3.776, 18.856], [4.879, 2.29, 14.256], [1.478, 8.366, 12.408], [2.847, 7.982, 17.137], [0.399, 4.193, 17.062], [5.962, 4.699, 14.761], [7.948, 7.837, 13.842], [7.962, 7.71, 16.663], [7.375, 2.564, 14.802], [4.669, 1.25, 15.395], [6.602, 6.283, 15.982], [0.908, 8.114, 20.457], [1.131, 6.653, 18.382], [7.171, 9.505, 16.46], [0.404, 8.679, 17.259], [7.265, 2.856, 16.77], [6.56, 7.287, 14.194], [2.178, 3.533, 14.832], [4.887, 5.031, 18.801]]}, "run_times": ["melt and quench of 2 cells with the learned potential PET-MAD, 64 runs (170 atoms): 2,089 to 5,265 s each on 4 vCPUs (AMD EPYC, Intel Xeon).", "r²SCAN relaxation, 128 runs (170 atoms): 126 to 1,198 s each on 16 vCPUs (AMD EPYC, Intel Xeon).", "HSE06 single point, 4 runs (170 atoms): 763 to 935 s each on 16 vCPUs (Intel Xeon)."]}